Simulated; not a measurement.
{"formula": "Tl2CdCl2F2", "space_group": "I4/mmm", "property": "effective masses", "method": {"name": "r²SCAN without spin–orbit coupling or phonons, as the bare bands' conductivity masses, averaged over each edge's carriers at 300 K", "program": "The DFT code and BoltzTraP2 26.3.1", "known_error": "In our tests against HSE06 with spin–orbit coupling, r²SCAN's mean masses were 8% off for the electrons of 12 semiconductors and 13% off for the holes of nine, which were mostly too light."}, "notes": ["A carrier's mass is the harmonic mean over directions.", "The distance to the next band is the least at one k-point, among the states within 0.1 eV of the edge.", "Spin–orbit coupling on its heavy atoms can change the masses markedly.", "Coordinates of k are in the reciprocal axes of the conventional cell.", "The remaining notes are on the crystal's structure and ground state.", "Without spin–orbit coupling, the gap in r²SCAN of a halide of Tl or Pb is typically about 10% too narrow.", "With spin–orbit coupling a gap in r²SCAN is usually too narrow, so it needn't be nearer the real one than the gap without."], "structure": {"cell": {"a": 4.531, "c": 15.75}, "sites": [["Tl", "4e", 0, 0, 0.3715], ["Cd", "2a", 0, 0, 0], ["Cl", "4e", 0, 0, 0.1642], ["F", "4c", 0, 0.5, 0]], "relaxed_in": "r²SCAN", "starting_structure": "a calculated one from the Alexandria database"}, "values": {"electron_mass_mₑ": 0.47, "electron_masses_by_direction_mₑ": {"in the ab plane": 0.86, "along c": 0.25}, "electron_density_of_states_mass_mₑ": 0.56, "effective_density_of_conduction_states_at_300_K_per_cm3": 1.1e+19, "conduction_bottom_at": "zone-boundary point k = (0, 0, 1)", "distance_to_the_next_conduction_band_eV": 2.87, "hole_mass_mₑ": 0.92, "hole_masses_by_direction_mₑ": {"in the ab plane": 0.62, "along c": 18}, "hole_density_of_states_mass_mₑ": 3.3, "effective_density_of_valence_states_at_300_K_per_cm3": 1.5e+20, "valence_top_at": "zone-boundary point k = (0.5, 0, 0.5)", "distance_to_the_next_valence_band_eV": 0.03}, "ground_state": {"method": "r²SCAN", "program": "dft", "energy_above_hull_meV_per_atom": 0, "magnetic_order": "none"}, "run_times": {"this_property": ["r²SCAN single point with band energies, 3 runs (7 atoms, 75 k-points): from 7 s (bands at 107 k-points) to 23 s (bands at 198 k-points) on 4 vCPUs (Intel Xeon), summing to 39 s.", "r²SCAN single point with band energies, 3 runs (7 atoms, 75 k-points): from 4 s to 6 s (both of those: bands at 320 k-points) on 16 vCPUs (AMD EPYC), summing to 16 s.", "BoltzTraP2, band interpolation and Boltzmann transport (7 atoms, 3 bands, 565 irreducible k-points): 28 s on 4 vCPUs (AMD EPYC).", "Together these used 8.7 vCPU-minutes."]}}